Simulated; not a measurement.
{"formula": "Tl3Sn2TaS6", "space_group": "C2/m", "property": "spin–orbit splittings at the band edges", "method": {"name": "r²SCAN with spin–orbit coupling", "program": "dft", "known_error": "In our tests on 11 semiconductors with no atom heavier than tellurium, r²SCAN's split-off energies were typically 5% under the measured ones (in Carrier and Wei, arXiv:cond-mat/0403409), while its gaps are usually too narrow, and its spin splittings have had only one test against measurement (Sakano et al., arXiv:1205.3005)."}, "notes": ["The bands, and so the gap, were made self-consistent with spin–orbit coupling, with no atom moved.", "The crystal has an inversion, which with time reversal keeps every level twofold, so no band's spins are split.", "Coordinates of k are in the reciprocal axes of the conventional cell.", "The remaining notes are on the crystal's structure and ground state.", "Without spin–orbit coupling, a narrow gap in r²SCAN+rVV10 of a compound of Sb, Te, Hg or Tl can be too wide as well as too narrow.", "With spin–orbit coupling a gap in r²SCAN+rVV10 is usually too narrow, so it needn't be nearer the real one than the gap without."], "values": {"r²SCAN_gap_without_the_coupling_eV": 0.65, "r²SCAN_gap_with_the_coupling_eV": 0.53, "valence_top_at": "zone-boundary point k = (0.5, 0.5, 0)", "conduction_bottom_at": "zone-boundary point k = (0.5, 0.5, −0.5)", "valence_spin_splitting_meV": 0, "valence_spin_splitting_coefficient_α_eV_Å": 0, "conduction_spin_splitting_meV": 0, "conduction_spin_splitting_coefficient_α_eV_Å": 0}, "structure": {"cell": {"a": 6.945, "b": 11.868, "c": 7.482, "beta": 107.31}, "sites": [["Tl", "2a", 0, 0, 0], ["Tl", "4g", 0, 0.328, 0], ["Sn", "4h", 0, 0.1667, 0.5], ["Ta", "2d", 0, 0.5, 0.5], ["S", "4i", 0.2734, 0, 0.7044], ["S", "8j", 0.2123, 0.3513, 0.6927]], "relaxed_in": "r²SCAN+rVV10", "starting_structure": "a calculated one from the Alexandria database"}, "ground_state": {"method": "r²SCAN+rVV10", "program": "dft", "energy_above_hull_meV_per_atom": 9, "magnetic_order": "none"}, "notes_on_the_results": {"notes": ["Without the coupling, neither edge is a threefold level that lies clear of the other bands, so no split-off energy is given."]}, "run_times": {"this_property": ["r²SCAN single point, 2 runs (12 atoms): 6 s (32 k-points) and 19 s (160 k-points) on 4 vCPUs (Intel Xeon).", "r²SCAN single point with band energies, 2 runs (12 atoms, 84 k-points): 6 s (bands at 50 k-points) and 18 s (bands at 151 k-points) on 16 vCPUs (Intel Xeon).", "r²SCAN+SOC single point with band energies (12 atoms, 60 k-points, with a search for the band edges over many further k-points): 27 s on 16 vCPUs (Intel Xeon).", "Together these used 15 vCPU-minutes."]}}